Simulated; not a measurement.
{"formula": "Rb2NpCl8", "space_group": "C2/m", "property": "relaxed structure and formation energy", "method": {"name": "r²SCAN+U (U = 1 eV on Np)", "program": "dft", "known_error": "On 18 oxides and halides of Np and Pu in our tests, each left out of the fit of its elements' energies, it missed measured formation enthalpies by 0.04 eV per atom on average, but, partly against estimated enthalpies, it put some halides 0.05 to 0.27 too low."}, "notes": ["A learned potential took the relaxation's first steps, and DFT finished it. No distortion of lower symmetry was looked for, except any that an order of spins or orbitals brings, so the crystal may be unstable against one.", "The values with spin–orbit coupling rest on a further run, with no atom moved and the spins started along c. All the others leave it out.", "The hull is built from a list of measured and predicted phases of these elements, in the same method. Most of those were relaxed by a learned potential and then loosely by DFT, which in a few left the potential's cell as it was.", "The energies of the metals with a U, and of O₂, F₂ and Cl₂, each have a shift that is fitted to measured formation enthalpies.", "In our tests on halides, partly against estimated enthalpies, the method favoured trivalent Np too much, by up to 0.25 eV per atom, which bears on the energy above the hull.", "A label such as Cl1 counts that element's sites, in the structure's order.", "The formation energy is relative to bcc Rb, Np's fitted energy and Cl₂'s fitted energy.", "Our list of phases has no other structure of this formula, so none was compared.", "The moments on neptunium are the spins alone, without the orbital moment, which opposes the spin and is usually as large or larger. The real moments on neptunium, and their order, may be quite different, or they may vanish.", "Neptunium has no stable isotope, so this crystal is radioactive.", "The formation energy isn't corrected for spin–orbit coupling.", "In our tests on NpO₂ and PuO₂, the gap in r²SCAN+U was 0.9 to 1.4 eV too narrow (against the measured gaps in McCleskey et al., J. Appl. Phys. 113, 013515, 2013).", "r²SCAN+U can choose the wrong magnetic order, or give one to a crystal that really has none."], "caution": "Some of these results are doubtful; see the notes after them.", "values": {"formation_energy_eV_per_atom": -1.802, "energy_above_hull_meV_per_atom": 30, "band_gap_eV": 2.39, "gap_is_direct": true, "least_direct_gap_eV": 2.39, "density_g_per_cm3": 2.44, "volume_Å3_per_atom": 42.71, "magnetic_order": "ferromagnetic", "kind_of_order_is_decided_in_this_method": false, "net_moment_μB_per_formula_unit": 3.0, "band_gap_with_spin_orbit_eV": 2.3, "dimensions_of_bonding": 3, "is_polar": false, "nearest_neighbours_Å": {"Cl–Cl": 2.0, "Np–Cl": 2.61, "Rb–Cl": 3.26}, "neighbours": {"Rb": "7 Cl (3 at 3.26, 3 at 3.41 and 1 at 3.94 Å)", "Np": "6 Cl (2 at 2.61 and 4 at 2.62 Å) [NpCl₆ octahedron, angles 87 to 93°]", "Cl1": "1 Np at 2.61 Å and 2 Rb at 3.26 and 3.41 Å", "Cl2": "1 Cl at 2.00 Å and 1 Rb at 3.94 Å", "Cl3": "1 Np at 2.62 Å and 2 Rb at 3.26 and 3.41 Å"}, "lowest_mixture_of_other_formulas": [{"formula": "Rb2NpCl6", "space_group": "P2_1/c", "share_of_atoms": 0.818, "formation_energy_eV_per_atom": -2.239, "structure_is_from": "Alexandria"}, {"formula": "Cl2", "share_of_atoms": 0.182}], "energy_above_that_mixture_meV_per_atom": 30}, "structure": {"cell": {"a": 14.252, "b": 9.295, "c": 8.625, "beta": 124.69}, "sites": [["Rb", "4i", 0.2182, 0, 0.6025], ["Np", "2a", 0, 0, 0], ["Cl", "4i", 0.0616, 0, 0.7674], ["Cl", "4i", 0.4145, 0, 0.4161], ["Cl", "8j", 0.1534, 0.1936, 0.2174]], "relaxed_in": "r²SCAN+U (U = 1 eV on Np)", "before_relaxation": {"source": "a calculated one from the Alexandria database", "space_group": "C2/m", "cell": {"a": 14.195, "b": 9.358, "c": 8.633, "beta": 123.54}, "sites": [["Rb", "4i", 0.2209, 0, 0.6014], ["Np", "2a", 0, 0, 0], ["Cl", "4i", 0.0609, 0, 0.7653], ["Cl", "4i", 0.4156, 0, 0.4112], ["Cl", "8j", 0.1518, 0.1931, 0.2102]]}}, "notes_on_the_results": {"notes": ["Another state ties with parallel spins, which are shown by convention.", "The magnetic order is undecided, since the lowest states are too close to rank with confidence. The spins lie 8.5 Å or more apart and hardly couple, so they would be paramagnetic at all but the lowest temperatures.", "The gap depends on the order: in r²SCAN+U and on the same k-points, another state, with opposed spins and no net moment, has a gap that is 0.08 eV wider.", "Occupations of the f shells' natural orbitals, out of 1 for each spin, with U = 1 eV on Np: Np, majority 1.00 × 3, 0.15 × 2, 0.14, 0.00 and minority 0.10 × 2, 0.09, 0.03 × 3, 0.00. These 5f orbitals are found without spin–orbit coupling, which would mix them, so the real states are combinations of them.", "The electrons with a U may settle in several states, and this is the lowest that a search found in this cell.", "The band gap is direct, at the zone-boundary point k = (0, 0, 0.5). Both edges of the gap belong to the majority spin. Here k is in the reciprocal axes of the conventional cell."]}, "run_times": {"relaxation_and_ground_state": ["The learned potential PET-OMat, first guess at the structure, which DFT may not use (11 atoms): 8 s on 4 vCPUs (Intel Xeon).", "r²SCAN+U single point, 12 runs: from 9 s (11 atoms, 16 k-points, light settings) to 60 s (11 atoms, 24 k-points, spin-polarised) on 4 vCPUs, summing to 7.2 min.", "r²SCAN+U single point, 2 runs (22 atoms, spin-polarised, light settings): 18 s (8 k-points) and 34 s (18 k-points) on 16 vCPUs (Intel Xeon).", "r²SCAN+U search for the lowest filling of the orbitals, 2 runs (11 atoms, 6 k-points, spin-polarised, light settings): 47 s to 1.9 min each on 4 vCPUs (Intel Xeon).", "r²SCAN+U relaxation, 4 runs (spin-polarised): from 1.7 min (11 atoms, 105 k-points, 2 steps) to 5.8 min (11 atoms, 24 k-points, 17 steps) on 16 vCPUs (Intel Xeon), summing to 12 min.", "r²SCAN+U single point with band energies, 4 runs (11 atoms, spin-polarised): from 30 s (16 k-points, bands at 16 k-points) to 83 s (100 k-points, bands at 34 k-points) on 16 vCPUs (Intel Xeon), summing to 4.0 min.", "r²SCAN+U+SOC single point with band energies (11 atoms, 16 k-points, bands at 16 k-points): 82 s on 16 vCPUs (Intel Xeon).", "Together these used 5.6 vCPU-hours."]}}